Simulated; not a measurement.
{"formula": "NaIrCl6", "space_group": "C2/c", "property": "magnetic ordering temperature, exchange couplings and magnons", "method": {"name": "r²SCAN+rVV10 fit to collinear orders' energies, with a classical Monte Carlo", "program": "The DFT code and UppASD 6.0.2", "known_error": "On insulators in our tests, it came within a quarter of the measured ordering temperature for 8 of 17, and was mostly too high."}, "notes": ["The couplings are from the energies of collinear orders, with the relaxed crystal held. 14 runs were made, in cells of up to 32 atoms. The k-meshes have 32 to 50 points.", "The magnons are from linear spin-wave theory without anisotropy.", "The Curie–Weiss temperature is much rougher than an ordering temperature, and can have the wrong sign where couplings compete.", "A coupling's neighbours are the number of such pairs that an atom of its first site has, on average.", "With the same couplings, quantum spins S would have mean-field and Curie–Weiss temperatures (S + 1)/S times as large as these classical ones.", "The values leave out spin–orbit coupling.", "The remaining notes are on the crystal's structure and ground state.", "The ground state's band edges weren't searched for again with spin–orbit coupling, so its gap with that may be too wide. The ground state's two gaps alone don't show whether spin–orbit coupling has inverted the bands.", "Without a U, the gap in r²SCAN+rVV10 of a compound with moments on an open d shell can be several times too narrow.", "The magnetic orders were compared without spin–orbit coupling, which is strong on Ir, and can change which is lowest.", "r²SCAN+rVV10 can choose the wrong magnetic order, or give one to a crystal that really has none."], "caution": "Some of these results are doubtful; see the notes after them.", "values": {"neel_temperature_K": 64, "mean_field_temperature_K": 114, "curie_weiss_temperature_K": -136, "model_keeps_the_order": true, "magnon_bandwidth_meV": 32, "fastest_magnon_speed_km_per_s": 22, "slowest_magnon_speed_km_per_s": 7.2, "mean_spins_with_what_they_induce_μB": {"Ir": 2.0}, "chief_couplings": [{"pair": "Ir–Ir", "distance_Å": 5.96, "neighbours": 2, "spins": "opposed", "J_meV": -10.9}, {"pair": "Ir–Ir", "distance_Å": 5.96, "neighbours": 2, "spins": "opposed", "J_meV": -3.2}, {"pair": "Ir–Ir", "distance_Å": 6.42, "neighbours": 2, "spins": "opposed", "J_meV": -2.9}, {"pair": "Ir–Ir", "distance_Å": 7.61, "neighbours": 2, "spins": "opposed", "J_meV": 0.8}, {"pair": "Ir–Ir", "distance_Å": 7.73, "neighbours": 2, "spins": "parallel", "J_meV": -1.4}]}, "structure": {"cell": {"a": 9.077, "b": 7.732, "c": 10.762, "beta": 80.2}, "sites": [["Na", "4e", 0, 0.01, 0.25], ["Ir", "4c", 0.25, 0.25, 0], ["Cl", "8f", 0.0177, 0.3329, 0.0946], ["Cl", "8f", 0.1811, 0.2808, 0.8027], ["Cl", "8f", 0.1772, 0.0367, 0.5093]], "relaxed_in": "r²SCAN+rVV10", "starting_structure": "a calculated one from the Alexandria database"}, "ground_state": {"method": "r²SCAN+rVV10", "program": "dft", "energy_above_hull_meV_per_atom": 21, "magnetic_order": "antiferromagnetic"}, "notes_on_the_results": {"notes": ["They are fitted to E = −Σ J e·e over pairs of unit vectors, so a positive J favours parallel spins. There are 6 couplings, out to 7.7 Å, which take in those of longer bonds. Of the couplings, 1 is too small to tell from none, and taken as none. The fit misses the energies by 0.36 meV per spin, where those energies span 32 meV per spin. So large a misfit could hide weak couplings that matter, so the results are rough.", "All of one atom's couplings add up to: Ir +29.5 meV. In such a sum each counts as positive where it favours this order. In the model, parallel spins lie 32 meV per spin above this order, with the structure held.", "In the model this order is stable against every small turn, so no spiral, canting or other order lies lower.", "The remaining notes are on the crystal's structure and ground state.", "The crystal's relaxation moved far from the starting structure.", "By the formula's charges, its Ir has four 5d electrons, and in an octahedron spin–orbit coupling usually leaves such an ion with no moment (J = 0). So the real crystal may well have no moments on Ir, and no order of them. In our tests K₂OsBr₆ and Ba₂YIrO₆ kept their moments even with the coupling, though both are really non-magnetic (Warzanowski et al., doi:10.1103/PhysRevB.108.125120, 2023; and Hammerath et al., arXiv:1707.06027, 2017)."]}, "run_times": {"this_property": ["r²SCAN+rVV10 single point, 14 runs (spin-polarised): from 9 s (16 atoms, 50 k-points) to 48 s (32 atoms, 32 k-points) on 16 vCPUs, summing to 6.8 min.", "UppASD, classical Heisenberg Monte Carlo temperature scan with the model's ground state and spin waves (4 spins and 20 couplings per cell, supercells of some thousands of spins): 13 s on 16 vCPUs (Intel Xeon).", "Together these used 1.9 vCPU-hours."]}}